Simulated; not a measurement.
{"formula": "Co2FeSn", "space_group": "Fm-3m", "property": "plasma frequency and Fermi velocity", "method": {"name": "r²SCAN", "program": "The DFT code and BoltzTraP2 26.3.1", "known_error": "In our tests on 28 metals, its plasma frequencies missed the measured ones by 13% in the median and were mostly too high, most of all in the magnets Fe and FeSn, at 1.7 and 2.6 times the measured."}, "notes": ["BoltzTraP2 interpolated the bands from 145 irreducible k-points. The sums over the Fermi surface are at 300 K, without spin–orbit coupling. The plasma frequency is Drude's, unscreened. All electrons are taken to have one mean free path λ, which isn't calculated. Correlations that make electrons heavier are left out.", "These are the figures of the magnetic order that is given, and can change much with that order.", "The remaining notes are on the crystal's structure and ground state.", "r²SCAN puts the magnetic metals Cr, Fe and Co too low in energy beside many of their compounds, so one that has been made can seem unstable, most of all where that element is among its competing phases. r²SCAN puts grey tin, the reference for Sn, about 0.1 eV per atom too far below white tin, the metal (against the real difference in Mehl et al., arXiv:2010.07168). So a metal's formation energy can be about 0.1 eV too high for each Sn atom, as our fit to measured intermetallics also finds, with a wide scatter. That changes its energy above the hull only where elemental Sn is a competing phase.", "r²SCAN can give a metal moments that are too large, or that the real one lacks, and can choose the wrong order."], "values": {"plasma_frequency_eV": 6.04, "rms_fermi_velocity_1e5_m_per_s": 11.3, "resistivity_times_mean_free_path_1e-16_ohm_m2": 15.3, "spin_polarisation_of_current_percent": 100}, "structure": {"cell": {"a": 5.961}, "sites": [["Co", "8c", 0.25, 0.25, 0.25], ["Fe", "4a", 0, 0, 0], ["Sn", "4b", 0.5, 0.5, 0.5]], "relaxed_in": "r²SCAN", "starting_structure": "a calculated one from the Alexandria database"}, "ground_state": {"method": "r²SCAN", "program": "dft", "energy_above_hull_meV_per_atom": 59, "magnetic_order": "ferromagnetic"}, "notes_on_the_results": {"notes": ["The mean plasma frequency is 6.04 eV for the majority spin and 0.00 eV for the minority spin, which add in squares. In these sums the two spins have 0.14 and 0.00 states per eV and atom. With one relaxation time, the current's spin polarisation is 100%, in favour of the majority spin."]}, "run_times": {"this_property": ["r²SCAN single point with band energies, 3 runs (4 atoms, 16×16×16 k-mesh, spin-polarised): from 16 s (bands at 56 k-points) to 22 s (bands at 320 k-points) on 4 vCPUs (AMD EPYC), summing to 55 s.", "BoltzTraP2, band interpolation and Boltzmann transport, 2 runs (4 atoms, 8 bands): 13 s (145 irreducible k-points) and 15 s (56 irreducible k-points) on 4 vCPUs (AMD EPYC).", "Together these used 5.5 vCPU-minutes."]}}